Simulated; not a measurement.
{"formula": "BaMn2As2", "space_group": "I4/mmm", "property": "a magnetic insulator's quasiparticle gap, and each spin's band edges", "method": {"name": "spin-polarised G₀W₀, starting from the crystal as relaxed in r²SCAN", "program": "VASP 6.6.1; our DFT code", "settings": {"start": "r²SCAN+U"}, "as_run": ["The shifts are those of like states in self-consistent r²SCAN+U, at the edges' k-points and others near them in energy. That run has a U of 4 eV, starts from the collinear filling of the d orbitals, and tries no other."], "by_quantity": ["band gap, least direct gap: G₀W₀ from r²SCAN+U", "band gap: G₀W₀ from r²SCAN+U with spin–orbit coupling"], "spin_orbit_shift_from": {"band gap": "r²SCAN+U"}, "in_general": "One step of many-body perturbation theory corrects each spin's band edges, in the ground state's magnetic order. Multiplets and phonons are left out, as is spin–orbit coupling unless named. Against 15 magnets' measured, mostly optical gaps, G₀W₀ from r²SCAN missed by 0.35 eV on average. From HSE06 it was near for Mn²⁺, and otherwise 0.8–1.8 eV too wide. In one more, nearly gapless in r²SCAN, both were far too narrow. VASP calculates every self-energy. Our own scripts extrapolate its results in mesh and basis, carry the basis's effect from state to state by a fit, interpolate between k-points, and add spin–orbit shifts from r²SCAN+U, or else PBEsol+U.", "caveats": ["In tests on several magnets, a second GW code with other pseudopotentials gave gaps up to 0.6 eV wider or narrower, which the stated numerical error doesn't cover."]}, "values": {"band_gap_by_G₀W₀_from_r²SCAN+U_in_eV": 1.01, "least_direct_gap_within_one_spin_by_G₀W₀_from_r²SCAN+U_in_eV": 1.31, "splitting_of_the_conduction_edge_between_the_spins_by_G₀W₀_from_r²SCAN+U_in_eV": 0, "splitting_of_the_valence_edge_between_the_spins_by_G₀W₀_from_r²SCAN+U_in_eV": 0, "edges_in_opposite_spins_by_G₀W₀_from_r²SCAN+U": false, "band_gap_of_the_r²SCAN+U_run_from_which_G₀W₀_starts_in_eV": 0.82, "margin_from_the_conduction_edge_up_to_the_lowest_empty_d_level_by_G₀W₀_from_r²SCAN+U_in_eV": 0.73, "band_gap_by_G₀W₀_from_r²SCAN+U_with_spin–orbit_coupling_in_eV": 0.96, "splitting_of_the_conduction_edge_between_the_spins_by_G₀W₀_from_r²SCAN+U_with_spin–orbit_coupling_in_eV": 0, "margin_from_the_conduction_edge_up_to_the_lowest_empty_d_level_by_G₀W₀_from_r²SCAN+U_with_spin–orbit_coupling_in_eV": 0.73}, "structure": {"cell": {"a": 4.162, "c": 13.491}, "sites": [["Ba", "2a", 0, 0, 0], ["Mn", "4d", 0, 0.5, 0.25], ["As", "4e", 0, 0, 0.3593]], "relaxed_in": "r²SCAN", "starting_structure": "a calculated one from the Materials Project"}, "notes_on_the_results": {"notes": ["G₀W₀ from r²SCAN+U, by VASP, on its structure and magnetic order from r²SCAN, with the screening's full dependence on frequency and without spin–orbit coupling or phonons. The start has a U of 3.5 eV on Mn, on which the result depends. G₀W₀'s self-energy takes that term's place.", "Band gap by G₀W₀: 1.01 eV, indirect, from Γ to a point near k = (0, 0, 0.78). The least direct gap is 1.31 eV, at Γ. Here k is in the reciprocal axes of the conventional cell.", "By their charge within the atoms' spheres, at the nearest k-points that were calculated, the states at the top are 33% Mn d and 23% As p, and those at the bottom 13% Mn d and 11% Ba d. At the bottom, most of the charge lies between the spheres. At the k-points that were calculated, the lowest empty level with 35% or more of its charge in d orbitals lies 0.73 eV above the bottom. It has 36% in them, with most on Mn. In r²SCAN+U that margin is 0.71 eV. The bands are mixed, so counting d levels from another share moves G₀W₀'s margin, to 0.05 eV from 30% and 1.44 eV from 50%. In these runs r²SCAN+U's own gap is 0.82 eV. The electrons' permittivity ε∞, in the RPA on r²SCAN+U's orbitals, is 9.7 on the finest mesh, and 11.9 on the one before. The quasiparticles' weights Z are 0.75 at the top and 0.78 at the bottom.", "Convergence: meshes of 16, 27 and 75 k-points, with the screening and the empty bands cut off at 100 eV, put the two edge states 0.91 eV apart. Extrapolating the mesh changes that by +0.02 eV, and extrapolating the basis by +0.08 eV. These steps are numerical, and only their sum is G₀W₀'s gap. The basis's effect was found on a coarse mesh, with cutoffs of up to 400 eV, and carried to these states by a fit on their orbitals. The gap's numerical error is about ±0.07 eV, mostly from the basis.", "With spin–orbit coupling and the spins along c, the gap is 0.96 eV and the lowest empty d level lies 0.73 eV above the bottom. The shifts are those of like states in self-consistent r²SCAN+U, at the edges' k-points and others near them in energy. That run has a U of 4 eV, starts from the collinear filling of the d orbitals, and tries no other."], "on_the_method": {"caveats": ["The gap's numerical error is about ±0.07 eV, mostly from the basis."], "uncertainty_of_the_calculation": {"band gap": "0.07 eV"}}}, "run_times": {"this_calculation": ["Our DFT code, r²SCAN single point with band energies (5 atoms, 400 k-points, bands at 16 k-points, spin-polarised): 14 s on 4 vCPUs (AMD EPYC)."]}}